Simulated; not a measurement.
{"series": "Capture at the (0/-1) level of Zn_Ga in wurtzite GaN, alone and with a neighbouring defect", "what_changes": "the neighbour", "about": "These values are gathered from the members' own records, and the series may have further members that aren't given here. A pair of members is compared in the methods that have both. The methods disagree on it if two put it in opposite orders, each by more than any stated margin, and it's otherwise too close to tell if one is within that margin. Signs are counted likewise. A percentage is null where the mean size is within the margin. Agreement between methods doesn't show that they're right.", "quantities": [{"quantity": "the level above the valence band, in eV", "methods_and_checks": ["DFT, in supercells of 120 to 224 sites, with the screened hybrid HSE06, r²SCAN with 1/ε∞ of exact exchange (DD-r²SCAN), the middle-range hybrid HISS and plain r²SCAN. Each has its own band edges and its own curves, along the line between the two charges' minima. A small v is a vacancy. HSE06's levels passed their lab check, missing 55 measured ones, mostly in Si, Ge and GaN, by 0.13 eV on average (10% of the gap), while HISS's and r²SCAN's failed it. HSE06's differences within a host missed by 0.14 eV, nearly their own mean size, its only three in oxides were about 0.4 eV too shallow, and no gate oxide or silicon nitride was checked."], "members": [{"member": "Zn_Ga", "HISS": 0.65}, {"member": "Be_Ga–Zn_Ga", "note": "0 is never the stable charge. Its own record has further notes. It's outside the gap in r²SCAN.", "HSE06": 0.41, "DD-r²SCAN": 0.39, "HISS": 0.7, "r²SCAN": -0.46}, {"member": "B_Ga–Zn_Ga", "note": "Its own record has further notes.", "HSE06": 0.56, "DD-r²SCAN": 0.95, "HISS": 1.15, "r²SCAN": 0.08}, {"member": "F_N–Zn_Ga", "note": "0 is never the stable charge. Its own record has further notes. In F_N–Zn_Ga(-1), F has left its site.", "HSE06": 2.91, "DD-r²SCAN": 3.18, "HISS": 3.42, "r²SCAN": 2.32}, {"member": "Zn_Ga–F_i", "note": "Its own record has further notes.", "HSE06": 1.28, "r²SCAN": 0.52}, {"member": "Mg_Ga–Zn_Ga", "note": "Its own record has further notes.", "DD-r²SCAN": 0.41, "HISS": 0.39}, {"member": "Al_Ga–Zn_Ga", "HSE06": 0.33, "HISS": 0.67}, {"member": "Ca_Ga–Zn_Ga", "note": "0 is never the stable charge. Its own record has further notes.", "HSE06": 0.46, "DD-r²SCAN": 0.74, "HISS": 0.82}, {"member": "Sc_Ga–Zn_Ga", "DD-r²SCAN": 0.6, "HISS": 0.67}, {"member": "Mn_Ga–Zn_Ga", "HISS": 1.32}, {"member": "Fe_Ga–Zn_Ga", "note": "Its own record has further notes.", "HSE06": 0.64, "DD-r²SCAN": 0.82, "HISS": 0.79}, {"member": "Zn_Ga–Zn_Ga", "note": "Its own record has further notes.", "DD-r²SCAN": 0.43, "HISS": 0.51, "r²SCAN": 0.19}, {"member": "As_N–Zn_Ga", "HSE06": 1.45, "DD-r²SCAN": 1.67, "HISS": 1.74}, {"member": "Cd_Ga–Zn_Ga"}, {"member": "In_Ga–Zn_Ga", "HSE06": 0.39, "DD-r²SCAN": 0.63, "HISS": 0.69}]}, {"quantity": "the mean of the two charges' relaxation energies, in eV", "methods_and_checks": ["DFT, in supercells of 120 to 224 sites, with the screened hybrid HSE06, r²SCAN with 1/ε∞ of exact exchange (DD-r²SCAN), the middle-range hybrid HISS and plain r²SCAN. Each has its own band edges and its own curves, along the line between the two charges' minima. A small v is a vacancy. These missed their lab check: 20 in HSE06, mostly in GaN, were too large by 0.17 eV on average (53% of their mean), as an offset and not a factor, though changes within a host were good to 28%."], "members": [{"member": "Zn_Ga", "note": "HSE06's, DD-r²SCAN's and HISS's rest on an extended curve.", "DD-r²SCAN": 0.51, "HISS": 0.78}, {"member": "Be_Ga–Zn_Ga", "note": "0 is never the stable charge. Its own record has further notes. HSE06's rests on an extended curve. In HSE06 and DD-r²SCAN the relaxation energy of Be_Ga–Zn_Ga(0) is from a calculated point that the curves leave out, where the carrier has partly spread. In HISS the relaxation energy of Be_Ga–Zn_Ga(-1) is from a calculated point that the curves leave out, where the carrier has partly spread.", "HSE06": 2.13, "DD-r²SCAN": 2.08, "HISS": 2.51}, {"member": "B_Ga–Zn_Ga", "note": "Its own record has further notes. HSE06's, DD-r²SCAN's and r²SCAN's rest on an extended curve.", "HISS": 1.1}, {"member": "F_N–Zn_Ga", "note": "0 is never the stable charge. Its own record has further notes. In F_N–Zn_Ga(-1), F has left its site. HSE06's and DD-r²SCAN's rest on an extended curve. In r²SCAN the relaxation energy of F_N–Zn_Ga(-1) is from a calculated point that the curves leave out, where the carrier has partly spread.", "HSE06": 1.17, "DD-r²SCAN": 1.22, "HISS": 1.32}, {"member": "Zn_Ga–F_i", "note": "Its own record has further notes. HSE06's, DD-r²SCAN's, HISS's and r²SCAN's rest on an extended curve.", "HSE06": 2.84, "DD-r²SCAN": 2.83, "HISS": 3.34, "r²SCAN": 2.21}, {"member": "Mg_Ga–Zn_Ga", "note": "Its own record has further notes. DD-r²SCAN's and HISS's rest on an extended curve."}, {"member": "Al_Ga–Zn_Ga", "note": "HSE06's, DD-r²SCAN's and HISS's rest on an extended curve.", "DD-r²SCAN": 0.61, "HISS": 0.83}, {"member": "Ca_Ga–Zn_Ga", "note": "0 is never the stable charge. Its own record has further notes. HSE06's and DD-r²SCAN's rest on an extended curve.", "HSE06": 0.55, "DD-r²SCAN": 0.62, "HISS": 0.73}, {"member": "Sc_Ga–Zn_Ga", "note": "HSE06's, DD-r²SCAN's and HISS's rest on an extended curve.", "HSE06": 0.47, "DD-r²SCAN": 0.54}, {"member": "Mn_Ga–Zn_Ga", "HSE06": 0.65, "DD-r²SCAN": 0.63, "HISS": 0.67, "r²SCAN": 0.58}, {"member": "Fe_Ga–Zn_Ga", "note": "Its own record has further notes.", "HISS": 0.6, "r²SCAN": 0.37}, {"member": "Zn_Ga–Zn_Ga", "note": "Its own record has further notes. HISS's rests on an extended curve.", "HISS": 0.8}, {"member": "As_N–Zn_Ga", "DD-r²SCAN": 0.46, "HISS": 0.52, "r²SCAN": 0.39}, {"member": "Cd_Ga–Zn_Ga", "note": "HSE06's and DD-r²SCAN's rest on an extended curve.", "DD-r²SCAN": 0.39, "HISS": 0.56}, {"member": "In_Ga–Zn_Ga", "note": "HSE06's and DD-r²SCAN's rest on an extended curve.", "HSE06": 0.37, "DD-r²SCAN": 0.47, "HISS": 0.73}]}, {"quantity": "the classical barrier to capturing an electron, in eV, where the level is in the gap and the curves give one under 2.5", "methods_and_checks": ["DFT, in supercells of 120 to 224 sites, with the screened hybrid HSE06, r²SCAN with 1/ε∞ of exact exchange (DD-r²SCAN), the middle-range hybrid HISS and plain r²SCAN. Each has its own band edges and its own curves, along the line between the two charges' minima. A small v is a vacancy. These missed their lab check: half of 16 in HSE06 were 0.12 to 2.3 eV where the measured activation energy is under 0.09, so a high one doesn't show that the real capture is slow."], "members": [{"member": "Zn_Ga"}, {"member": "Be_Ga–Zn_Ga", "note": "0 is never the stable charge. Its own record has further notes. HSE06's, DD-r²SCAN's and HISS's rest on an extended curve.", "DD-r²SCAN": 0.04}, {"member": "B_Ga–Zn_Ga", "note": "Its own record has further notes."}, {"member": "F_N–Zn_Ga", "note": "0 is never the stable charge. Its own record has further notes. In F_N–Zn_Ga(-1), F has left its site.", "HISS": 0.09}, {"member": "Zn_Ga–F_i", "note": "Its own record has further notes."}, {"member": "Mg_Ga–Zn_Ga", "note": "Its own record has further notes. HSE06's is over 2.5. HISS's rests on an extended curve."}, {"member": "Al_Ga–Zn_Ga"}, {"member": "Ca_Ga–Zn_Ga", "note": "0 is never the stable charge. Its own record has further notes. HSE06's, DD-r²SCAN's and HISS's rest on an extended curve."}, {"member": "Sc_Ga–Zn_Ga"}, {"member": "Mn_Ga–Zn_Ga", "note": "HSE06's, DD-r²SCAN's and HISS's rest on an extended curve."}, {"member": "Fe_Ga–Zn_Ga", "note": "Its own record has further notes."}, {"member": "Zn_Ga–Zn_Ga", "note": "Its own record has further notes. HSE06's is over 2.5. HISS's rests on an extended curve."}, {"member": "As_N–Zn_Ga"}, {"member": "Cd_Ga–Zn_Ga", "note": "HSE06's is over 2.5."}, {"member": "In_Ga–Zn_Ga"}]}, {"quantity": "the classical barrier to capturing a hole, in eV, where the level is in the gap and the curves give one under 2.5", "methods_and_checks": ["DFT, in supercells of 120 to 224 sites, with the screened hybrid HSE06, r²SCAN with 1/ε∞ of exact exchange (DD-r²SCAN), the middle-range hybrid HISS and plain r²SCAN. Each has its own band edges and its own curves, along the line between the two charges' minima. A small v is a vacancy. These missed their lab check: half of 16 in HSE06 were 0.12 to 2.3 eV where the measured activation energy is under 0.09, so a high one doesn't show that the real capture is slow."], "members": [{"member": "Zn_Ga", "note": "HSE06's, DD-r²SCAN's, HISS's and r²SCAN's rest on an extended curve.", "HSE06": 0.0, "DD-r²SCAN": 0.03, "HISS": 0.0, "r²SCAN": 0.0}, {"member": "Be_Ga–Zn_Ga", "note": "0 is never the stable charge. Its own record has further notes. HSE06's is 0.2 to 0.4, by where the extension begins."}, {"member": "B_Ga–Zn_Ga", "note": "Its own record has further notes. HSE06's is 0.1 to 0.3, by where the extension begins. HISS's and r²SCAN's rest on an extended curve."}, {"member": "F_N–Zn_Ga", "note": "0 is never the stable charge. Its own record has further notes. In F_N–Zn_Ga(-1), F has left its site. DD-r²SCAN's, HISS's and r²SCAN's rest on an extended curve."}, {"member": "Zn_Ga–F_i", "note": "Its own record has further notes."}, {"member": "Mg_Ga–Zn_Ga", "note": "Its own record has further notes. HSE06's, DD-r²SCAN's and HISS's rest on an extended curve.", "HSE06": 0.0, "DD-r²SCAN": 0.07, "HISS": 0.02, "r²SCAN": 0.0}, {"member": "Al_Ga–Zn_Ga", "note": "HSE06's, DD-r²SCAN's and HISS's rest on an extended curve.", "HSE06": 0.0, "DD-r²SCAN": 0.01, "HISS": 0.0, "r²SCAN": 0.0}, {"member": "Ca_Ga–Zn_Ga", "note": "0 is never the stable charge. Its own record has further notes. HSE06's, DD-r²SCAN's and HISS's rest on an extended curve.", "HSE06": 0.0, "DD-r²SCAN": 0.01, "HISS": 0.01, "r²SCAN": 0.0}, {"member": "Sc_Ga–Zn_Ga", "note": "HSE06's, DD-r²SCAN's and HISS's rest on an extended curve.", "HSE06": 0.0, "DD-r²SCAN": 0.04, "HISS": 0.0, "r²SCAN": 0.0}, {"member": "Mn_Ga–Zn_Ga", "note": "HSE06's, DD-r²SCAN's, HISS's and r²SCAN's rest on an extended curve."}, {"member": "Fe_Ga–Zn_Ga", "note": "Its own record has further notes. HSE06's, DD-r²SCAN's, HISS's and r²SCAN's rest on an extended curve.", "HSE06": 0.08, "HISS": 0.07, "r²SCAN": 0.07}, {"member": "Zn_Ga–Zn_Ga", "note": "Its own record has further notes. HSE06's, DD-r²SCAN's, HISS's and r²SCAN's rest on an extended curve.", "HSE06": 0.01, "HISS": 0.01, "r²SCAN": 0.0}, {"member": "As_N–Zn_Ga", "note": "r²SCAN's rests on an extended curve."}, {"member": "Cd_Ga–Zn_Ga", "note": "HSE06's, DD-r²SCAN's, HISS's and r²SCAN's rest on an extended curve.", "HSE06": 0.0, "DD-r²SCAN": 0.08, "HISS": 0.01, "r²SCAN": 0.0}, {"member": "In_Ga–Zn_Ga", "note": "HSE06's, DD-r²SCAN's, HISS's and r²SCAN's rest on an extended curve.", "HSE06": 0.01, "DD-r²SCAN": 0.08, "HISS": 0.0, "r²SCAN": 0.0}]}]}